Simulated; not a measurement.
{"formula": "LaBiO4", "space_group": "C2/c", "property": "point defect", "of": {"defect": "Pm on La's site"}, "method": {"name": "HSE06 supercell at one k-point, with the atoms held where r²SCAN left them after a search in PBEsol, and corrected for its size, with the 4f electrons of Pm held in the core, as many as Pm³⁺ has", "program": "VASP 6.6.1, with our DFT code for the band gap and the permittivities, and pydefect 0.10.1 for the correction", "known_error": "This sort of defect wasn't checked systematically, but donors' levels deeper than 0.1 eV were 0.3 eV from measured ones on average, and anion vacancies' 0.5 eV; any level at which the 4f shell of Pm gains or loses an electron is missing, and so is any charge that needs one."}, "notes": ["Charges from +4 to −2 were calculated, in a supercell of 60 atoms whose images lie 10.5 Å apart. There, at one mean-value k-point, away from Γ, VASP relaxed 23 defect structures with PBEsol, and then, with r²SCAN, the best at each charge that the defect held. A relaxation stops, often at its first step in the second functional, once it is predicted to gain under 4 meV more in the first or 8 meV in the second, and that gain is counted. One that runs out of steps may have up to 50 meV left. The size correction (after Kumagai and Oba) uses a static permittivity of 14 to 22 by axis.", "The 4f electrons of Pm are held in the core, so any band edge, level or trapping that they would bring is left out.", "An electron that might trap itself beside it wasn't sought. This Pm has no valence electron left to give once the defect's charge is 0, so at +4 the further holes are on the host's atoms. Only the nearest neighbours are listed, so longer bonds may be left out.", "In such a compound of Bi, HSE06's gap may be too wide as well as too narrow, and the levels' depths err with it.", "The remaining notes are on the crystal's structure and ground state.", "The gap in r²SCAN is typically 20 to 30% too narrow, by our tests."], "caution": "Some of these results are doubtful; see the notes after them.", "values": {"host_band_gap_eV": 2.45, "stable_charges": null, "transition_levels": [{"charges": "+4/0", "above_valence_band_eV": null, "below_conduction_band_eV": null}]}, "structure": {"cell": {"a": 7.433, "b": 11.575, "c": 5.333, "beta": 128.98}, "sites": [["La", "4e", 0, 0.139, 0.25], ["Bi", "4e", 0, 0.5952, 0.25], ["O", "8f", 0.159, 0.2882, 0.6624], ["O", "8f", 0.2306, 0.4706, 0.2215]], "relaxed_in": "r²SCAN", "starting_structure": "a calculated one from the Open Quantum Materials Database"}, "ground_state": {"method": "r²SCAN", "program": "our DFT code", "energy_above_hull_meV_per_atom": 18, "magnetic_order": "none"}, "notes_on_the_results": {"notes": ["VASP then ran HSE06 on six of the defect's structures and on the perfect cell, with the atoms held. Those are the states that were stable in r²SCAN or might become so, and the hybrid hasn't tested any other charge. The valence-band top is the perfect cell's highest level, moved by r²SCAN's step from its k-point to the true top, and the gap of 2.5 eV is HSE06's by our DFT code. These values leave out spin–orbit coupling, which widens the ground state's gap by 0.03 eV.", "The study in r²SCAN has these doubts. The closed shell at a charge of +2 came out unstable beside a stable open one, from whose structure it wasn't started. So a lower form or spin of it may have been missed, and its energy and levels aren't settled. The hybrid ran only on its structures, so a level beside a charge of +2 isn't settled here either.", "As the Fermi level rises through the gap, the defect's charge seems to go from +4 to 0. (+4/0) isn't settled, and came out 0.70 eV above the valence-band top and 1.75 eV below the conduction-band bottom. It takes more than one electron at once (negative U), and there the charge +3 lies 0.14 eV higher, +2 lies 0.21 eV higher and +1 lies 0.10 eV higher. No negative state was found to be stable in the gap.", "Counting from the valence-band top, the study from r²SCAN's energies, in the same gap, has (+4/+3) at 0.51 eV; (+3/0) at 0.65 eV. Not all of that study's levels are settled.", "At a charge of 0, it has 8 O at 2.37 to 2.69 Å, where La had 8 O at 2.42 to 2.73 Å. At a charge of +4, it has 8 O at 2.31 to 2.54 Å, where La had 8 O at 2.42 to 2.73 Å, and lies 0.5 Å off the site, and one O atom has moved 1.6 Å off its site, and two O have formed a bond of 1.46 Å.", "At a charge of +4, HSE06 leaves a force of 1.6 eV/Å, net of any in the perfect cell, on an atom, so that state might gain up to some tenths of an eV by relaxing.", "The remaining notes are on the crystal's structure and ground state.", "The crystal lies 18 meV per atom above another structure of this formula, one from our own calculations in space group P2_1/c."]}, "run_times": {"this_property": ["Our DFT code, r²SCAN single point (12 atoms, 48 k-points): 10 s on 4 vCPUs (AMD EPYC).", "Our DFT code, HSE06 single point with band energies (12 atoms, 90 k-points, bands at 1 k-point): 98 s on 16 vCPUs (AMD EPYC).", "Our DFT code, r²SCAN single point with band energies (12 atoms, 128 k-points, bands at 4 k-points): 13 s on 4 vCPUs (AMD EPYC).", "Our DFT code, r²SCAN DFPT Γ-point phonons, permittivity and Born charges with their ground state (12 atoms, 90 k-points, further k-points of its own for the field's response): 91 s on 16 vCPUs (AMD EPYC).", "pydefect, finite-size charge corrections, 34 runs: 2 to 4 s each on 4 vCPUs, summing to 75 s.", "Its runs, timed or not, include those on the perfect crystal, and the semilocal search for the defect's structures."]}}